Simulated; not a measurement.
{"material": "amorphous SiO₂/largely crystalline HfO₂ with an oxide layer of P, at 3.6×10¹⁴ cations/cm²", "family": "thinner and thicker dipole layers between amorphous silica and largely crystalline hafnia", "design": {"dopant": "P", "codopant": null, "share": 50, "cations": 4}, "added_cations_1e14_per_cm2": {"P": 3.63}, "method": "Learned potentials made this structure. NEP89 quenched the two films, and PET-MAD relaxed them, and then, with every mass set to 25 u, melted the middle of the stack at 5000 K, held it at 3200 K for 4.5 ps, cooled it to 1400 K in 9 ps and then to 100 K, and relaxed it. r²SCAN at 500 eV (PAW, Γ point, dipole correction) then relaxed it for up to 12 steps, towards 0.12 eV/Å. Atoms tagged 0 stayed where the potentials put them, and those tagged 2 moved as one body. The undoped stacks' and crystalline oxides' values were calculated beforehand in the DFT code, with the same PAW files. A threshold shift is the vacuum step of a blank, which is the same stack with a layer of HfO₂, less this stack's. In trials with P alone, at eight cations a cell, no chain of bonds joined the silica to the hafnia in 3 of 16 cells. The shift of such a cell is that of two separate faces with the oxide between them, and not of a bonded gate stack. The blank's layer has as many cations as this one. What HSE06 adds to the blank is taken from a blank with eight. No cell was tested for whether bonds still join the silica to the hafnia.", "check_against_measurements": "At this dose the method failed its check. With La, Al and Y, mean shifts from the blank were 0.165 V off, where predicting no shift gives 0.166, though the three came out in the measured order. From the stack with no layer, which wasn't the check's zero, they were 0.05 V off. The measured values were interpolated or scaled from other doses, and the other elements and quantities are unchecked at this one. No measured shift was compared for P.", "limits": "There is no silicon channel, gate metal or fixed charge, and the layer was put at the interface by hand. The potentials have no explicit long-range electrostatics. PET-MAD's energies favour large dipoles more than r²SCAN's do, so it probably exaggerates differences between layers. The slab's free faces can set its gap. The melt's height is fixed by an assumed volume for each oxide, which the added thickness mostly repeats.", "note": "This is one small glass. Its step scatters from glass to glass by 0.6 to 1.2 V, depending on the layer, so only the mean of many is a prediction. A state's shares are as the DFT code divides it among the atoms, and another division would give other shares.", "zero_of_the_shifts": "The blank only adds HfO₂ to HfO₂, which should shift nothing, yet its vacuum step lies 0.21 ± 0.05 V from that of the stack with no layer, for an unknown cause. So the zero of these shifts is unsure by about that much, and those from the blank were mostly more negative than the measured ones.", "threshold_shift_of_all_cells_V": {"mean": -0.43, "standard_error": 0.091, "cells": 123, "mean_from_the_stack_with_no_layer": -0.207}, "r2SCAN": {"vacuum_step_hafnia_less_silica_eV": 1.127, "slab_gap_eV": 0.772, "highest_filled_state_shares": {"O": 0.95, "Si": 0.0, "Hf": 0.05, "P": 0.0}, "lowest_empty_state_shares": {"O": 0.43, "Si": 0.57, "Hf": 0.0, "P": 0.0}, "threshold_shift_V": -2.723, "largest_force_left_eV_per_angstrom": 0.078, "dopants": {"P": {"effective_coordination_number": 3.94, "oxygen_bond_angstrom": 1.536, "share_of_its_oxygens_on_Si": 0.19, "share_of_its_oxygens_on_Hf": 0.88}}, "Si_O_Si_bridges": 43, "oxygens_on_one_Si": 9, "O_O_bonds": 0}, "structure_from_the_learned_potentials": {"cell_angstrom": [10.5, 10.5, 29.0], "elements": "O O Si O O O O O O Si Si O Si Si Si O O O Si O O O Si O O O Si Si O O Si O O O Si O Si O O Si O O O O O Si O Si O Si Si O O Si Si Si O O O O O Si O O O O Si Si O O O O Hf O O Hf Hf O O Hf O O O Hf O O O O O O O O O Hf O O O Hf Hf O O Hf O Hf O O Hf O Hf O Hf O O O Hf O Hf Hf O O O O O Hf Hf O Hf Hf Hf Hf O O O O O O Hf O O O O Hf O O P O P P O P O O O O O O O O", "tags": "01111011100000101111101111100001011011100010001001100011011011101101010121122121111122211211222211222111122221212111122222112112111111221122222211111111111111", "positions_angstrom": [[4.499, 5.243, 8.306], [2.623, 5.18, 10.409], [6.304, 4.51, 11.657], [6.142, 8.183, 12.312], [1.787, 1.157, 10.193], [5.368, 9.921, 8.136], [4.649, 6.858, 10.531], [10.071, 10.189, 10.074], [8.988, 7.579, 10.529], [0.792, 3.009, 8.957], [7.914, 2.068, 6.682], [8.447, 5.785, 8.816], [2.76, 0.124, 5.942], [0.438, 2.083, 6.172], [8.909, 5.963, 10.368], [2.792, 8.955, 5.528], [1.524, 8.163, 14.152], [7.836, 9.82, 11.231], [2.259, 8.281, 12.738], [5.628, 5.63, 12.639], [8.529, 2.0, 13.616], [0.823, 3.657, 5.787], [2.971, 0.288, 11.003], [3.937, 1.51, 11.465], [9.997, 9.113, 12.471], [6.124, 1.246, 10.102], [1.408, 5.8, 11.386], [3.788, 9.513, 8.33], [1.086, 4.467, 8.238], [6.609, 2.054, 5.677], [2.963, 7.455, 6.359], [3.722, 7.566, 12.924], [4.731, 3.863, 6.052], [6.247, 2.959, 12.182], [4.188, 5.432, 9.886], [4.02, 1.155, 5.523], [0.886, 5.015, 14.385], [1.414, 2.407, 17.162], [2.445, 9.835, 12.199], [8.201, 5.135, 7.359], [9.337, 1.757, 5.929], [6.716, 5.608, 6.79], [0.124, 1.24, 12.23], [8.079, 3.522, 7.386], [2.84, 0.066, 7.561], [6.01, 0.874, 8.552], [5.241, 4.336, 10.436], [5.057, 2.26, 6.21], [9.622, 5.495, 6.588], [0.218, 1.052, 10.689], [5.566, 1.596, 11.586], [3.342, 8.028, 7.836], [1.396, 0.926, 5.482], [5.08, 5.308, 6.777], [8.966, 3.27, 14.419], [5.016, 7.062, 12.13], [7.493, 1.018, 7.873], [0.028, 3.622, 14.364], [1.52, 5.171, 12.879], [1.676, 6.366, 6.376], [1.565, 7.407, 11.517], [6.856, 9.598, 12.498], [10.27, 2.587, 10.076], [4.261, 6.503, 5.979], [3.571, 9.751, 9.915], [7.786, 5.106, 11.219], [0.707, 5.04, 6.726], [9.284, 9.084, 11.05], [0.707, 1.94, 7.754], [10.44, 5.438, 10.71], [5.08, 1.998, 7.823], [5.875, 0.363, 12.578], [9.089, 4.696, 21.979], [8.982, 10.189, 19.875], [4.447, 0.13, 17.637], [3.838, 2.11, 23.085], [7.338, 2.11, 23.087], [3.645, 2.885, 18.301], [5.587, 6.059, 23.46], [9.62, 0.25, 13.619], [2.199, 7.638, 19.892], [5.516, 4.963, 19.921], [7.274, 4.782, 18.073], [7.363, 9.077, 15.83], [0.334, 8.833, 21.703], [9.09, 3.254, 23.509], [3.837, 8.832, 21.7], [4.073, 5.354, 17.695], [7.279, 0.697, 15.789], [3.842, 6.11, 21.501], [6.105, 2.832, 16.467], [7.742, 9.62, 13.854], [7.332, 8.831, 21.702], [9.082, 9.945, 21.986], [7.336, 6.112, 21.501], [9.083, 0.81, 23.459], [0.652, 7.951, 17.69], [0.665, 6.569, 19.374], [5.585, 9.948, 21.989], [7.342, 3.582, 21.693], [2.087, 3.252, 23.503], [9.494, 9.096, 18.233], [5.819, 7.43, 19.402], [5.432, 3.867, 18.237], [9.065, 4.823, 19.873], [0.338, 6.113, 21.5], [5.59, 4.698, 21.978], [5.586, 0.814, 23.466], [0.334, 7.355, 23.089], [9.353, 8.974, 16.141], [3.836, 7.356, 23.089], [5.812, 2.169, 19.393], [9.082, 8.5, 23.514], [5.485, 10.177, 19.933], [9.229, 3.984, 18.096], [2.253, 5.102, 19.6], [7.346, 6.277, 19.474], [0.336, 2.109, 23.083], [2.086, 6.056, 23.456], [3.84, 3.58, 21.691], [2.086, 0.81, 23.456], [0.334, 0.862, 21.5], [5.35, 8.916, 16.041], [7.186, 0.505, 19.393], [7.332, 7.356, 23.09], [7.762, 7.076, 15.08], [2.287, 4.284, 17.541], [2.086, 9.944, 21.984], [1.006, 9.042, 15.856], [3.932, 6.681, 19.373], [10.25, 2.336, 18.919], [9.101, 7.378, 19.254], [1.972, 1.04, 19.262], [0.47, 0.196, 14.934], [3.844, 0.862, 21.502], [2.086, 8.499, 23.512], [4.05, 1.151, 19.328], [0.295, 0.179, 17.681], [7.333, 0.862, 21.503], [0.338, 3.582, 21.689], [5.583, 8.503, 23.518], [2.09, 4.696, 21.978], [9.086, 6.058, 23.458], [5.588, 3.256, 23.504], [4.147, 9.281, 16.945], [7.501, 9.533, 17.858], [8.74, 5.926, 15.12], [7.364, 2.0, 16.515], [1.916, 4.963, 15.602], [0.861, 1.492, 18.273], [8.617, 2.862, 16.017], [2.918, 9.561, 16.076], [9.033, 5.422, 16.493], [8.156, 4.715, 14.244], [7.886, 1.88, 17.967], [3.815, 8.172, 17.904], [0.441, 5.015, 17.977], [10.15, 6.199, 14.455]]}, "structure_after_r2SCAN": {"cell_angstrom": [10.5, 10.5, 29.0], "elements": "O O Si O O O O O O Si Si O Si Si Si O O O Si O O O Si O O O Si Si O O Si O O O Si O Si O O Si O O O O O Si O Si O Si Si O O Si Si Si O O O O O Si O O O O Si Si O O O O Hf O O Hf Hf O O Hf O O O Hf O O O O O O O O O Hf O O O Hf Hf O O Hf O Hf O O Hf O Hf O Hf O O O Hf O Hf Hf O O O O O Hf Hf O Hf Hf Hf Hf O O O O O O Hf O O O O Hf O O P O P P O P O O O O O O O O", "tags": "01111011100000101111101111100001011011100010001001100011011011101101010121122121111122211211222211222111122221212111122222112112111111221122222211111111111111", "positions_angstrom": [[4.499, 5.243, 8.306], [2.626, 5.152, 10.39], [6.322, 4.504, 11.655], [6.153, 8.177, 12.257], [1.802, 1.158, 10.218], [5.368, 9.921, 8.136], [4.642, 6.846, 10.528], [10.091, 10.187, 10.074], [9.011, 7.584, 10.504], [0.792, 3.009, 8.957], [7.914, 2.068, 6.682], [8.447, 5.785, 8.816], [2.76, 0.124, 5.942], [0.438, 2.083, 6.172], [8.925, 5.969, 10.372], [2.792, 8.955, 5.528], [1.548, 8.13, 14.165], [7.872, 9.815, 11.255], [2.266, 8.258, 12.754], [5.635, 5.622, 12.625], [8.569, 1.949, 13.62], [0.823, 3.657, 5.787], [2.982, 0.277, 11.022], [3.968, 1.481, 11.475], [10.046, 9.081, 12.47], [6.13, 1.231, 10.1], [1.425, 5.774, 11.401], [3.788, 9.513, 8.33], [1.086, 4.467, 8.238], [6.609, 2.054, 5.677], [2.963, 7.455, 6.359], [3.742, 7.564, 12.924], [4.731, 3.863, 6.052], [6.275, 2.95, 12.162], [4.191, 5.418, 9.893], [4.02, 1.155, 5.523], [0.975, 4.923, 14.393], [1.566, 2.266, 17.182], [2.454, 9.81, 12.195], [8.201, 5.135, 7.359], [9.337, 1.757, 5.929], [6.716, 5.608, 6.79], [0.137, 1.195, 12.261], [8.079, 3.522, 7.386], [2.84, 0.066, 7.561], [6.01, 0.874, 8.552], [5.264, 4.333, 10.424], [5.057, 2.26, 6.21], [9.622, 5.495, 6.588], [0.232, 1.042, 10.721], [5.594, 1.575, 11.602], [3.342, 8.028, 7.836], [1.396, 0.926, 5.482], [5.08, 5.308, 6.777], [9.052, 3.193, 14.442], [5.024, 7.056, 12.125], [7.493, 1.018, 7.873], [0.112, 3.535, 14.324], [1.583, 5.114, 12.867], [1.676, 6.366, 6.376], [1.59, 7.378, 11.521], [6.891, 9.567, 12.522], [10.285, 2.572, 10.079], [4.261, 6.503, 5.979], [3.566, 9.753, 9.907], [7.798, 5.113, 11.214], [0.707, 5.04, 6.726], [9.315, 9.08, 11.062], [0.707, 1.94, 7.754], [10.451, 5.43, 10.709], [5.08, 1.998, 7.823], [5.924, 0.347, 12.588], [9.259, 4.536, 22.027], [9.142, 10.029, 19.912], [4.541, -0.042, 17.699], [4.008, 1.95, 23.132], [7.508, 1.95, 23.134], [3.799, 2.738, 18.344], [5.757, 5.899, 23.507], [9.644, 0.186, 13.673], [2.368, 7.485, 19.912], [5.677, 4.8, 19.952], [7.448, 4.611, 18.117], [7.483, 8.966, 15.886], [0.504, 8.673, 21.751], [9.26, 3.094, 23.556], [4.007, 8.672, 21.748], [4.24, 5.191, 17.709], [7.552, 0.574, 15.795], [4.012, 5.95, 21.549], [6.277, 2.645, 16.503], [7.782, 9.519, 13.863], [7.502, 8.671, 21.749], [9.252, 9.785, 22.034], [7.506, 5.952, 21.549], [9.253, 0.65, 23.506], [0.79, 7.849, 17.73], [0.823, 6.427, 19.426], [5.755, 9.788, 22.037], [7.512, 3.422, 21.74], [2.257, 3.092, 23.55], [9.614, 8.944, 18.287], [5.984, 7.27, 19.424], [5.597, 3.713, 18.264], [9.244, 4.669, 19.912], [0.508, 5.953, 21.547], [5.76, 4.538, 22.025], [5.756, 0.654, 23.513], [0.504, 7.195, 23.137], [9.468, 8.825, 16.179], [4.006, 7.196, 23.137], [5.973, 2.015, 19.405], [9.252, 8.34, 23.561], [5.656, 10.038, 19.976], [9.408, 3.854, 18.138], [2.429, 4.962, 19.606], [7.499, 6.108, 19.53], [0.506, 1.949, 23.131], [2.255, 5.896, 23.503], [4.01, 3.42, 21.739], [2.256, 0.65, 23.504], [0.504, 0.702, 21.548], [5.472, 8.815, 16.054], [7.344, 0.377, 19.452], [7.502, 7.196, 23.138], [7.866, 6.978, 15.103], [2.454, 4.142, 17.57], [2.255, 9.784, 22.032], [1.092, 8.98, 15.926], [4.099, 6.518, 19.409], [10.42, 2.192, 18.952], [9.248, 7.223, 19.294], [2.126, 0.884, 19.278], [0.504, 0.12, 14.96], [4.013, 0.702, 21.55], [2.256, 8.339, 23.56], [4.201, 1.004, 19.385], [0.444, 0.035, 17.689], [7.503, 0.702, 21.55], [0.508, 3.422, 21.737], [5.753, 8.343, 23.566], [2.26, 4.536, 22.025], [9.256, 5.898, 23.505], [5.758, 3.096, 23.552], [4.26, 9.128, 16.97], [7.625, 9.412, 17.89], [8.847, 5.833, 15.164], [7.565, 1.866, 16.56], [2.009, 4.844, 15.599], [1.019, 1.346, 18.292], [8.785, 2.762, 16.047], [3.035, 9.417, 16.096], [9.173, 5.341, 16.532], [8.234, 4.628, 14.296], [8.083, 1.726, 18.001], [3.963, 7.974, 17.883], [0.609, 4.884, 18.004], [10.238, 6.103, 14.456]]}, "run_times": ["melt and quench of 2 cells with the learned potential PET-MAD, 64 runs (158 atoms): 2,179 to 6,415 s each on 4 vCPUs (AMD EPYC, Intel Xeon).", "r²SCAN relaxation, 128 runs (158 atoms): 103 to 735 s each on 16 vCPUs (AMD EPYC, Intel Xeon).", "HSE06 single point, 4 runs (158 atoms): 361 to 470 s each on 16 vCPUs (AMD EPYC)."]}